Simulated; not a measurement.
{"formula": "Sc6CoP2", "space_group": "P-62m", "property": "electric field gradients and quadrupole couplings", "method": {"name": "r²SCAN", "program": "dft", "known_error": "In our tests on 74 crystals, none a known magnet or with a U, 83 quadrupole couplings lay typically 10% from the measured ones, but small ones can be far off, and in four salts with nearly degenerate d orbitals Fe's Mössbauer splittings were mostly 1.6 to 3 times too large."}, "notes": ["The gradients are for atoms at rest. Vzz is the tensor's principal value of largest size. A coupling is the size of eQVzz/h, for the isotope's tabulated quadrupole moment Q (Stone, IAEA, INDC(NDS)-0833, 2021). A site's number counts its element's sites in the structure's order.", "The gradients are those of the magnetic state, whose order, uneven filling of the orbitals or slight distortion can give a site a gradient or an asymmetry that the structure's symmetry forbids. Where it makes a site's atoms differ, the largest is given. An NQR line leaves out the hyperfine field of that order, which would split it.", "The remaining notes are on the crystal's structure and ground state.", "r²SCAN puts the magnetic metals Cr, Fe and Co too low in energy beside many of their compounds, so one that has been made can seem unstable, most of all where that element is among its competing phases.", "r²SCAN can give a metal moments that are too large, or that the real one lacks, and can choose the wrong order."], "caution": "Some of these results are doubtful; see the notes after them.", "structure": {"cell": {"a": 7.21, "c": 3.758}, "sites": [["Sc", "3f", 0.4089, 0, 0], ["Sc", "3g", 0.7511, 0, 0.5], ["Co", "1a", 0, 0, 0], ["P", "2d", "1/3", "2/3", 0.5]], "relaxed_in": "r²SCAN", "starting_structure": "a calculated one from the Open Quantum Materials Database"}, "values": {"sites": {"Sc1": {"Vzz_1e21_V_per_m2": -2.01, "asymmetry": 0.13, "Vzz_axis": "at right angles to c (towards a neighbouring Co)", "isotope": "45Sc", "quadrupole_coupling_size_MHz": 10.7, "highest_NQR_line_MHz": 2.29}, "Sc2": {"Vzz_1e21_V_per_m2": -1.25, "asymmetry": 0.99, "isotope": "45Sc", "quadrupole_coupling_size_MHz": 6.64, "highest_NQR_line_MHz": 1.27}, "Co": {"Vzz_1e21_V_per_m2": 3.9, "asymmetry": 0.0, "isotope": "59Co", "quadrupole_coupling_size_MHz": 39.6, "highest_NQR_line_MHz": 8.49}, "P": {"Vzz_1e21_V_per_m2": -0.09, "asymmetry": 0.0}}}, "ground_state": {"method": "r²SCAN", "program": "dft", "energy_above_hull_meV_per_atom": 37, "magnetic_order": "ferromagnetic"}, "notes_on_the_results": {"notes": ["At Co and P, a coarser mesh of k-points may change the gradient by up to a quarter, or by 0.04 × 10²¹ V/m² where it is small.", "Where the asymmetry is near 1, Vzz's sign and axis say little."]}, "run_times": {"this_property": ["r²SCAN single point with electric field gradients, 2 runs (9 atoms, spin-polarised): 51 s (1,377 k-points) and 1.7 min (3,168 k-points) on 16 vCPUs (AMD EPYC)."]}}